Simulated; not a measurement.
{"formula": "Li4CrF7", "space_group": "F-43m", "property": "band gap", "method": {"name": "HSE06, without phonons or spin–orbit coupling", "program": "dft", "known_error": "In our tests on 44 magnetic insulators of 3d metals, HSE06 missed the measured gap, mostly an edge of absorption, by 0.7 eV on average, and was usually too wide."}, "notes": ["Excitations within a partly filled d shell can absorb light far below this gap.", "The remaining notes are on the crystal's structure and ground state.", "r²SCAN+U can choose the wrong magnetic order, or give one to a crystal that really has none."], "caution": "The crystal's structure or ground state is in some doubt; see the notes after the results.", "values": {"band_gap_eV": 5.68, "gap_type": "direct", "valence_top_at": "X", "conduction_bottom_at": "X", "least_direct_gap_eV": 5.68, "sizes_of_the_largest_moments_within_atomic_spheres_μB": {"Cr": 2.46}}, "structure": {"cell": {"a": 8.233}, "sites": [["Li", "16e", 0.3738, 0.3738, 0.3738], ["Cr", "4a", 0, 0, 0], ["F", "4c", 0.25, 0.25, 0.25], ["F", "24f", 0.2348, 0, 0]], "relaxed_in": "r²SCAN+U (U = 1 eV on Cr)", "starting_structure": "a calculated one, made by putting other elements into a structure from the Materials Project or the Crystallography Open Database and relaxing it with the learned potential PET-OMat"}, "ground_state": {"method": "r²SCAN+U", "program": "dft", "energy_above_hull_meV_per_atom": 36, "band_gap_eV": 3.93, "magnetic_order": "ferromagnetic", "kind_of_order_is_decided_in_this_method": false}, "notes_on_the_results": {"notes": ["Both edges belong to the majority spin.", "The remaining notes are on the crystal's structure and ground state.", "The magnetic order is undecided, since the lowest states are too close to rank with confidence.", "The gap depends on the order: in r²SCAN+U and on the same k-points, another state, with opposed spins and no net moment, has a gap that is 0.09 eV wider."]}, "run_times": {"this_property": ["HSE06 single point (12 atoms, 4×4×4 k-mesh, spin-polarised): 19 s on 16 vCPUs (Intel Xeon)."]}}